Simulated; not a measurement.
{"formula": "TaN", "space_group": "Fm-3m", "property": "surface energy and work function", "of": {"face": "(3 3 1)", "terminations": ["N, with Ta at 0.50 Å beneath it as cut", "Ta, with N at 0.50 Å beneath it as cut"]}, "method": {"name": "r²SCAN on a slab", "program": "dft", "known_error": "In our r²SCAN tests, work functions were 0.2 eV too low on average and up to 0.7 (37 faces of 16 crystals), and five elements' mean surface energies within 21% of measurement; compounds' are untested."}, "notes": ["The surface stress is rough: in our test on one face of a metal, it went from 0.8 to 1.9 N/m with the mesh and the thickness.", "The cut breaks 42.7 Ta–Ta (3.11 Å) and 33.2 Ta–N (2.20 Å) bonds per nm², for the two new faces together.", "The slab's two sides differ, so its energy and stress are their means, and any pair of numbers is in the order of the terminations.", "The slab is bare and stoichiometric. A learned potential (PET-OMat) chose its cut and starting positions, from which r²SCAN relaxed it, with its middle held. A reconstruction may have been missed, and no other thickness was tried.", "The values leave out spin–orbit coupling."], "caution": "Some of these results are doubtful; see the notes after them.", "structure": {"cell": {"a": 4.396}, "sites": [["Ta", "4a", 0, 0, 0], ["N", "4b", 0.5, 0.5, 0.5]], "relaxed_in": "r²SCAN", "starting_structure": "a calculated one from the Materials Project", "slab": {"atoms": 30, "thickness_A": 15.1, "surface_cell": {"a": 3.11, "b": 6.95, "gamma": 77.1}}}, "values": {"mean_surface_energy_J_per_m2": 1.79, "work_function_eV": [4.32, 4.51], "mean_tensile_surface_stress_averaged_over_directions_N_per_m": 1.4, "outer_atoms_move_out_from_slab_middle_A": [{"N": -0.17}, {"Ta": -0.28}]}, "measured": ["Measured on TaN (phase not stated): work function 4.3 eV (film, approximate, gate metal)."], "ground_state": {"method": "r²SCAN", "program": "dft", "energy_above_hull_meV_per_atom": 397, "magnetic_order": "none"}, "notes_on_the_results": {"notes": ["Relaxed in the learned potential, the crystal itself gains a little by distorting, which may have lowered this surface energy by up to 0.09 J/m².", "Another cut of this face, which the learned potential puts about as low or lower, wasn't calculated to the end or failed a check.", "The remaining notes are on the crystal's structure and ground state.", "The crystal lies 397 meV per atom above another structure of this formula, a measured one (COD 2106407) in space group P-62m."]}, "run_times": {"this_property": ["The learned potential PET-OMat, first guess at the structure, which DFT may not use (2 atoms): 10 s on 4 vCPUs (AMD EPYC).", "The learned potential PET-OMat, screening and relaxations of candidate slabs, 2 runs (at most 112 atoms): 46 s (1 face) and 47 s (7 faces) on 16 vCPUs.", "r²SCAN relaxation in a fixed cell, 2 runs (cell with vacuum): 8.0 min (30 atoms, 72 k-points, 14 steps) and 12 min (60 atoms, 36 k-points, 13 steps) on 16 vCPUs (AMD EPYC).", "r²SCAN single point, 4 runs: from 13 s (2 atoms, 9,360 k-points) to 88 s (60 atoms, 72 k-points, cell with vacuum) on 16 vCPUs (AMD EPYC), summing to 2.9 min.", "Together these used 6.7 vCPU-hours.", "These runs were for 2 cuts of its faces together."]}}